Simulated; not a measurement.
{"formula": "BaGe", "space_group": "Cmcm", "property": "Seebeck coefficient against doping and temperature", "of": {"carriers": "holes"}, "method": {"name": "Boltzmann equation at a constant relaxation time, on r²SCAN's bands with spin–orbit coupling", "program": "The DFT code and BoltzTraP2 26.3.1", "known_error": "In our tests on six undoped semimetals at 300 K, it had the wrong sign in four, and missed the measured coefficients by 9 to 177 μV/K. In later tests with the DFT code on ScAs and WSi₂, whose bands overlap by over 1 eV, it had the right signs, and missed their small coefficients by up to 7 μV/K. Our only test on a doped crystal whose bands overlap by over 0.1 eV in r²SCAN was Cu₃SbSe₄, which is really a semiconductor, and there it missed measured coefficients by up to 340 μV/K."}, "notes": ["BoltzTraP2 interpolated the bands from 817 k-points that symmetry leaves distinct, and misses further points near the edges by about 7 meV.", "Each mass is that of one parabolic band with as many holes and the same conductivity or Seebeck coefficient. Those are of the holes alone, and count the undoped crystal's own among them.", "While one sign of carrier conducts, the coefficient depends on how the relaxation time changes with energy, and not on its length. The second set of values has scattering in proportion to the density of states, which in doped crystals missed measurements by more, nearly always falling short, and sometimes had the wrong sign. Among undoped semimetals it had the measured sign in CoSi, NbP, NbAs, TaAs and ScAs, but on r²SCAN's bands not in Fe₂VAl.", "Doping only moves the Fermi level in the static crystal's bands, which is crude at 10²¹ per cm³. Phonon drag and polarons are left out, and whether the crystal can be so doped or so heated isn't calculated."], "caution": "Some of these results are doubtful; see the notes after them.", "values": {"net_doping_per_cm3": [1e+18, 1e+19, 1e+20, 1e+21], "seebeck_coefficient_microvolt_per_K": {"300 K": [-9, -8, -6, 8], "600 K": [-13, -13, -10, 14], "900 K": [-19, -19, -15, 12]}, "seebeck_coefficient_with_scattering_by_density_of_states_microvolt_per_K": {"300 K": [42, 43, 47, -6], "600 K": [51, 50, 49, -5], "900 K": [45, 45, 42, 0]}, "seebeck_coefficient_by_axis_microvolt_per_K": {"a": {"300 K": [-4, -4, -4, 7], "600 K": [-8, -8, -6, 16], "900 K": [-10, -10, -8, 21]}, "b": {"300 K": [-72, -72, -71, -5], "600 K": [-113, -113, -112, -28], "900 K": [-145, -145, -145, -83]}, "c": {"300 K": [-4, -4, -1, 10], "600 K": [-5, -4, -1, 15], "900 K": [-8, -8, -5, 13]}}, "conductivity_over_relaxation_time_1e18_per_ohm_m_s": {"300 K": [68, 68, 67, 78], "600 K": [71, 71, 71, 78], "900 K": [76, 76, 76, 79]}, "conductivity_over_relaxation_time_by_axis_1e18_per_ohm_m_s": {"a": {"300 K": [63, 63, 62, 65], "600 K": [64, 63, 63, 67], "900 K": [66, 66, 66, 70]}, "b": {"300 K": [14, 14, 12, 5.8], "600 K": [16, 15, 14, 6.3], "900 K": [18, 18, 16, 7.6]}, "c": {"300 K": [130, 130, 130, 160], "600 K": [140, 140, 140, 160], "900 K": [140, 140, 140, 160]}}, "undoped_seebeck_coefficient_microvolt_per_K": {"300 K": -9, "600 K": -13, "900 K": -19}, "undoped_seebeck_coefficient_with_scattering_by_density_of_states_microvolt_per_K": {"300 K": 42, "600 K": 51, "900 K": 45}, "undoped_seebeck_coefficient_by_axis_microvolt_per_K": {"a": {"300 K": -4, "600 K": -8, "900 K": -10}, "b": {"300 K": -72, "600 K": -113, "900 K": -145}, "c": {"300 K": -4, "600 K": -5, "900 K": -8}}, "undoped_conductivity_over_relaxation_time_1e18_per_ohm_m_s": {"300 K": 68, "600 K": 71, "900 K": 76}, "undoped_conductivity_over_relaxation_time_by_axis_1e18_per_ohm_m_s": {"a": {"300 K": 63, "600 K": 64, "900 K": 66}, "b": {"300 K": 14, "600 K": 16, "900 K": 18}, "c": {"300 K": 130, "600 K": 140, "900 K": 140}}, "undoped_carriers_of_each_sign_per_cm3": {"300 K": 3.2e+20, "600 K": 3.8e+20, "900 K": 4.8e+20}, "fermi_level_below_the_valence_band_top_eV": {"300 K": [0.23, 0.24, 0.25, 0.46], "600 K": [0.25, 0.25, 0.27, 0.45], "900 K": [0.27, 0.27, 0.29, 0.45]}, "conductivity_mass_in_electron_masses": {"300 K": [0.21, 0.21, 0.22, 0.37], "600 K": [0.24, 0.24, 0.25, 0.39], "900 K": [0.28, 0.28, 0.29, 0.42]}, "seebeck_mass_in_electron_masses": {"300 K": [0.46, 0.46, 0.46, 0.41], "600 K": [0.48, 0.48, 0.47, 0.41], "900 K": [0.48, 0.48, 0.48, 0.42]}, "highest_power_factor_over_relaxation_time_1e10_W_per_m_K2_s": {"300 K": 0.55, "600 K": 1.5, "900 K": 1.2}, "doping_at_that_power_factor_per_cm3": {"300 K": 1e+21, "600 K": 1e+21, "900 K": 1e+21}, "seebeck_coefficient_at_that_power_factor_microvolt_per_K": {"300 K": 8, "600 K": 14, "900 K": 12}, "overlap_of_these_bands_eV": 0.5}, "structure": {"cell": {"a": 5.08, "b": 12.061, "c": 4.322}, "sites": [["Ba", "4c", 0, 0.1365, 0.25], ["Ge", "4c", 0, 0.4361, 0.25]], "relaxed_in": "r²SCAN", "starting_structure": "a measured one from the Crystallography Open Database"}, "ground_state": {"method": "r²SCAN", "program": "dft", "energy_above_hull_meV_per_atom": 0, "magnetic_order": "none"}, "notes_on_the_results": {"notes": ["The undoped crystal's own electrons and holes change the coefficient by 10 μV/K or more up to 10²⁰ per cm³ at 300 K, up to 10²¹ at 600 K and up to 10²¹ at 900 K, and the second set's often at heavier doping and lower temperature too. Those values, of which some even have their sign reversed, hang on the overlap, and on giving electrons and holes the same relaxation time. r²SCAN can close a real gap. HSE06 gives these bands no gap.", "The bands have an overlap of 0.50 eV, against an overlap of 0.52 eV without spin–orbit coupling. A narrow gap or an overlap can change much with the method, and these results with it.", "Within 0.3 eV of their top, the valence bands have maxima at a point near k = (0, 0.4, 0.14) (4 valleys) and at a point near k = (0, 0.93, 0.17) (2 valleys, 0.01 eV lower). Here k is in the reciprocal axes of the conventional cell. Valleys with a barrier of under 15 meV between them count as one.", "If the real crystal has a gap, even HSE06 may leave it too narrow or closed, since the structure was relaxed without one, which can move the bonds that set it.", "The undoped values hang on the overlap, and the coefficient above all on the assumption that electrons and holes have the same relaxation time. At 300, 600 and 900 K the two sets disagree even in its sign, so the bands alone don't settle it.", "The values without an axis are for grains of all orientations side by side. It can conduct under 5% as well along b as it does at best, so the coefficient there is of little use, and a few carriers of the other sign can set it.", "The highest power factor is sought among the dopings of 10¹⁷ to 10²¹ per cm³ that give the coefficient the carriers' own sign, and leave the Fermi level within 0.5 eV of the overlap. At 300, 600 and 900 K it is still rising at one of those limits. At 300, 600 and 900 K its coefficient is under 100 μV/K in size, so the carriers' own conduction of heat would leave a poor thermoelectric."]}, "run_times": {"this_property": ["r²SCAN+SOC single point with band energies, 4 runs (4 atoms, 384 k-points): from 11 s (bands at 60 k-points) to 26 s (bands at 269 k-points) on 16 vCPUs (AMD EPYC), summing to 75 s.", "BoltzTraP2, band interpolation and Boltzmann transport (4 atoms, 6 bands, 817 irreducible k-points): 27 s on 4 vCPUs (AMD EPYC).", "BoltzTraP2, band interpolation and search for valleys (4 atoms, 6 bands, 817 irreducible k-points): 24 s on 4 vCPUs (AMD EPYC).", "Together these used 23 vCPU-minutes."]}}